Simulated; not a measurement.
{"formula": "OsB2", "space_group": "Pmmn", "property": "formation and cohesive energy", "units": {"formation energy": "eV per atom", "cohesive energy": "eV per atom"}, "notes": ["The measured volume is a single paper's, mostly at room temperature, and other papers' can differ from it by 1 or 2%.", "These energies are for 0 K, without zero-point motion, and without spin–orbit coupling unless their method names it.", "The starting structure is a measured one from the Crystallography Open Database, with 6 atoms in the primitive cell.", "A method without structure_from relaxed the crystal itself. Its time sums all of its runs on this crystal, with any search of magnetic orders. A method with structure_from starts from that ground state, whose runs its time leaves out, and so does one with relaxed_again_from, which then relaxes the crystal by its own method. Runs on elements and free atoms, which many crystals share, are mostly left out too. Machines differ, so like runs' times can differ severalfold. K-points are counted before symmetry."], "calculated": {"the local density approximation": [{"method": "LDA", "program": "our DFT code", "notes": ["Its PAW files were made for PBE, and in tests two programs' LDA formation energies typically differed by 0.01 eV per atom, and by 0.02 in oxides."], "values": {"formation energy": -0.223}, "volume_above_measured_percent": -2.7, "vCPU_hours": 0.039, "longest_run": "Our DFT code, LDA relaxation (6 atoms, 700 k-points, 7 steps): 8 s on 4 vCPUs (AMD EPYC)"}], "GGAs": [{"method": "AM05", "program": "VASP 6.6.1", "values": {"formation energy": -0.241}, "volume_above_measured_percent": -1.5}, {"method": "BLYP", "program": "our DFT code", "values": {"formation energy": -0.142}, "volume_above_measured_percent": 4.8, "vCPU_hours": 0.046, "longest_run": "Our DFT code, BLYP relaxation (6 atoms, 672 k-points, 7 steps): 11 s on 4 vCPUs (AMD EPYC)"}, {"method": "PBE", "program": "our DFT code", "values": {"formation energy": -0.21}, "volume_above_measured_percent": 1.1, "vCPU_hours": 0.058, "longest_run": "Our DFT code, PBE relaxation (6 atoms, 672 k-points, 6 steps): 7 s on 4 vCPUs (AMD EPYC)"}, {"method": "PBEsol", "program": "our DFT code", "values": {"formation energy": -0.234}, "volume_above_measured_percent": -1.0, "vCPU_hours": 0.07, "longest_run": "Our DFT code, PBEsol relaxation (6 atoms, 672 k-points, 7 steps): 9 s on 4 vCPUs (AMD EPYC)"}, {"method": "revPBE", "program": "our DFT code", "values": {"formation energy": -0.211}, "volume_above_measured_percent": 2.1, "vCPU_hours": 0.06, "longest_run": "Our DFT code, revPBE relaxation (6 atoms, 672 k-points, 6 steps): 8 s on 4 vCPUs (AMD EPYC)"}, {"method": "RPBE", "program": "our DFT code", "values": {"formation energy": -0.211}, "volume_above_measured_percent": 2.4, "vCPU_hours": 0.069, "longest_run": "Our DFT code, RPBE relaxation (6 atoms, 672 k-points, 6 steps): 8 s on 4 vCPUs (AMD EPYC)"}], "GGAs with dispersion forces": [{"method": "BEEF-vdW", "program": "VASP 6.6.1", "values": {"formation energy": -0.2}, "volume_above_measured_percent": 1.3}, {"method": "optB86b-vdW", "program": "VASP 6.6.1", "values": {"formation energy": -0.199}, "volume_above_measured_percent": 0.7}, {"method": "optB88-vdW", "program": "VASP 6.6.1", "values": {"formation energy": -0.171}, "volume_above_measured_percent": 1.9}, {"method": "PBE+D3", "program": "our DFT code", "values": {"formation energy": -0.226}, "volume_above_measured_percent": -1.0, "vCPU_hours": 0.073, "longest_run": "Our DFT code, PBE+D3 relaxation (6 atoms, 672 k-points, 7 steps): 9 s on 4 vCPUs (AMD EPYC)"}, {"method": "rev-vdW-DF2", "program": "VASP 6.6.1", "values": {"formation energy": -0.198}, "volume_above_measured_percent": 0.6}, {"method": "revPBE+D3", "program": "our DFT code", "values": {"formation energy": -0.251}, "volume_above_measured_percent": -2.0, "vCPU_hours": 0.073, "longest_run": "Our DFT code, revPBE+D3 relaxation (6 atoms, 672 k-points, 7 steps): 8 s on 4 vCPUs (AMD EPYC)"}, {"method": "rVV10", "program": "VASP 6.6.1", "values": {"formation energy": -0.15}, "volume_above_measured_percent": 2.9}, {"method": "vdW-DF-cx", "program": "VASP 6.6.1", "values": {"formation energy": -0.214}, "volume_above_measured_percent": 0.2}, {"method": "vdW-DF2", "program": "VASP 6.6.1", "values": {"formation energy": -0.094}, "volume_above_measured_percent": 6.3}, {"method": "vdW-DF3-opt2", "program": "VASP 6.6.1", "values": {"formation energy": -0.199}, "volume_above_measured_percent": 0.4}], "meta-GGAs": [{"method": "LAK", "program": "VASP 6.6.1", "values": {"formation energy": -0.209}, "volume_above_measured_percent": 1.3}, {"method": "MS2", "program": "VASP 6.6.1", "values": {"formation energy": -0.095}, "volume_above_measured_percent": -1.4}, {"method": "revTPSS", "program": "VASP 6.6.1", "notes": ["In our tests this functional took one or more elements, which it isn't run on, to energies that seem too low by over 0.1 eV per atom. A compound could do the same."], "values": {"formation energy": -0.216}, "volume_above_measured_percent": -1.2}, {"method": "r²SCAN", "program": "our DFT code", "values": {"formation energy": -0.232, "cohesive energy": 7.07}, "volume_above_measured_percent": 0.1, "vCPU_hours": 0.1, "longest_run": "Our DFT code, r²SCAN relaxation (6 atoms, 672 k-points, 7 steps): 12 s on 4 vCPUs (AMD EPYC)"}, {"method": "r²SCAN", "program": "VASP 6.6.1", "values": {"formation energy": -0.233, "cohesive energy": 7.02}, "volume_above_measured_percent": 0.2}, {"method": "r²SCAN+D3", "program": "our DFT code", "values": {"formation energy": -0.238}, "volume_above_measured_percent": -0.9, "vCPU_hours": 0.062, "longest_run": "Our DFT code, r²SCAN+D3 single point with band energies (6 atoms, 756 k-points, bands at 584 k-points): 8 s on 4 vCPUs (AMD EPYC)"}, {"method": "r²SCAN+D4", "program": "our DFT code", "values": {"formation energy": -0.242}, "volume_above_measured_percent": -0.6, "vCPU_hours": 0.079, "longest_run": "Our DFT code, r²SCAN+D4 single point with band energies (6 atoms, 756 k-points, bands at 584 k-points): 9 s on 4 vCPUs (AMD EPYC)"}, {"method": "r²SCAN+rVV10", "program": "our DFT code", "values": {"formation energy": -0.226, "cohesive energy": 7.29}, "volume_above_measured_percent": -0.4, "vCPU_hours": 0.13, "longest_run": "Our DFT code, r²SCAN+rVV10 relaxation (6 atoms, 672 k-points, 6 steps): 8 s on 16 vCPUs (Intel Xeon)"}, {"method": "SCAN", "program": "VASP 6.6.1", "values": {"formation energy": -0.178}, "volume_above_measured_percent": -1.2}, {"method": "r²SCAN+rVV10, corrected for spin–orbit coupling", "program": "our DFT code", "structure_from": "r²SCAN+rVV10", "spin_orbit_shift_from": {"formation energy": "r²SCAN+rVV10+SOC in our DFT code"}, "values": {"formation energy": -0.208}, "vCPU_hours": 0.036, "longest_run": "Our DFT code, r²SCAN+rVV10+SOC single point with density of states (6 atoms, 378 k-points, 3,024-point k-mesh for the density of states): 8 s on 16 vCPUs (AMD EPYC)"}, {"method": "r²SCAN, corrected for spin–orbit coupling", "program": "our DFT code", "structure_from": "r²SCAN", "spin_orbit_shift_from": {"formation energy": "r²SCAN+SOC in our DFT code"}, "values": {"formation energy": -0.214}, "vCPU_hours": 0.058, "longest_run": "Our DFT code, r²SCAN+SOC single point with density of states (6 atoms, 378 k-points, 3,024-point k-mesh for the density of states): 13 s on 16 vCPUs (AMD EPYC)"}], "hybrid functionals": [{"method": "B3LYP", "program": "our DFT code", "values": {"formation energy": -0.206}, "volume_above_measured_percent": 2.0, "vCPU_hours": 0.85, "longest_run": "Our DFT code, B3LYP relaxation (6 atoms, 250 k-points, 7 steps): 69 s on 16 vCPUs (AMD EPYC)"}, {"method": "HSE06", "program": "our DFT code", "values": {"formation energy": -0.274}, "volume_above_measured_percent": -1.1, "vCPU_hours": 0.95, "longest_run": "Our DFT code, HSE06 relaxation (6 atoms, 250 k-points, 5 steps): 90 s on 16 vCPUs (Intel Xeon)"}, {"method": "HSE06+D3", "program": "our DFT code", "values": {"formation energy": -0.276}, "volume_above_measured_percent": -3.5, "vCPU_hours": 1.4, "longest_run": "Our DFT code, HSE06+D3 relaxation (6 atoms, 250 k-points, 7 steps): 3.6 min on 16 vCPUs (AMD EPYC)"}, {"method": "HSEsol", "program": "our DFT code", "values": {"formation energy": -0.285}, "volume_above_measured_percent": -2.3, "vCPU_hours": 0.84, "longest_run": "Our DFT code, HSEsol relaxation (6 atoms, 250 k-points, 6 steps): 59 s on 16 vCPUs (AMD EPYC)"}, {"method": "PBE0", "program": "our DFT code", "values": {"formation energy": -0.281}, "volume_above_measured_percent": -1.1, "vCPU_hours": 2.0, "longest_run": "Our DFT code, PBE0 single point (6 atoms, 250 k-points, spin-polarised): 3.4 min on 16 vCPUs (AMD EPYC)"}, {"method": "r²SCAN0", "program": "our DFT code", "values": {"formation energy": -0.308}, "volume_above_measured_percent": -1.6, "vCPU_hours": 1.7, "longest_run": "Our DFT code, r²SCAN0 relaxation (6 atoms, 250 k-points, 6 steps): 3.6 min on 16 vCPUs (AMD EPYC)"}, {"method": "r²SCANh", "program": "our DFT code", "values": {"formation energy": -0.262}, "volume_above_measured_percent": -0.6, "vCPU_hours": 0.69, "longest_run": "Our DFT code, r²SCANh relaxation (6 atoms, 250 k-points, 5 steps): 52 s on 16 vCPUs (AMD EPYC)"}, {"method": "HSE06, corrected for spin–orbit coupling", "program": "our DFT code", "structure_from": "HSE06", "spin_orbit_shift_from": {"formation energy": "r²SCAN+SOC in our DFT code"}, "values": {"formation energy": -0.256}, "vCPU_hours": 0.036, "longest_run": "Our DFT code, r²SCAN+SOC single point with density of states (6 atoms, 378 k-points, 3,024-point k-mesh for the density of states): 8 s on 16 vCPUs (AMD EPYC)"}]}, "without_a_value": [{"methods": ["OFR2 in VASP"], "why": "Our set-up doesn't run it."}]}